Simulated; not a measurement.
{"formula": "Pb2BrF3", "space_group": "C2/m", "property": "relaxed structure and formation energy", "method": {"name": "r²SCAN", "program": "dft", "known_error": "On oxides and halides in our tests, it missed measured formation enthalpies by 0.07 eV per atom and volumes by 1% on average. Its competing phases and elements may have used any of our builds. Put on one zero, their energies agreed within 0.13 meV per atom in nine of ten, but about one magnetic run in fifty ended in another state."}, "notes": ["DFT took every step of the relaxation. No distortion of lower symmetry was looked for, except any that an order of spins or orbitals brings, so the crystal may be unstable against one.", "The values with spin–orbit coupling rest on a further run, with no atom moved. All the others leave it out. In our tests on four compounds of Pb, formation energies lay 0.12 eV per atom below measured enthalpies on average without the coupling, and 0.03 below with it.", "The hull is built from a list of measured and predicted phases of these elements, in the same method. Most of those were relaxed by a learned potential and then loosely by DFT, which in a few left the potential's cell as it was.", "Without spin–orbit coupling, which lowers free atoms of Tl, Pb, Bi and Po, the cohesive energy is too high.", "A label such as Pb1 counts that element's sites, in the structure's order.", "The formation energy is relative to fcc Pb, solid Br₂ and F₂ molecules.", "Our list of phases has no other structure of this formula, so none was compared.", "Without spin–orbit coupling, the gap in r²SCAN of a halide of Tl or Pb is typically about 10% too narrow.", "With spin–orbit coupling a gap in r²SCAN is usually too narrow, so it needn't be nearer the real one than the gap without."], "caution": "Some of these results are doubtful; see the notes after them.", "values": {"formation_energy_eV_per_atom": -2.198, "energy_above_hull_meV_per_atom": 16, "cohesive_energy_eV_per_atom": 3.8, "band_gap_eV": 4.07, "gap_is_direct": false, "least_direct_gap_eV": 4.1, "density_g_per_cm3": 7.44, "volume_Å3_per_atom": 20.51, "magnetic_order": "none", "formation_energy_with_spin_orbit_eV_per_atom": -2.078, "band_gap_with_spin_orbit_eV": 3.72, "least_direct_gap_with_spin_orbit_eV": 3.75, "dimensions_of_bonding": 3, "is_polar": false, "nearest_neighbours_Å": {"Pb–F": 2.29, "Pb–Br": 3.27}, "neighbours": {"Pb1": "5 F at 2.29 to 2.55 Å and 4 Br (2 at 3.44 and 2 at 3.86 Å)", "Pb2": "6 F (2 at 2.36 to 2.38 and 4 at 2.66 to 2.76 Å, the nearest two 100° apart) and 3 Br (2 at 3.27 and 1 at 3.49 Å)", "Br": "7 Pb at 3.27 to 3.86 Å", "F1": "4 Pb (1 at 2.29, 1 at 2.55 and 2 at 2.76 Å)", "F2": "4 Pb (1 at 2.38, 1 at 2.52 and 2 at 2.66 Å)", "F3": "3 Pb (2 at 2.35 and 1 at 2.36 Å)"}, "shortest_distances_of_other_pairs_Å": {"Pb–Pb": 3.89}, "lowest_mixture_of_other_formulas": [{"formula": "Pb7Br2F12", "space_group": "P-6", "share_of_atoms": 0.7, "formation_energy_eV_per_atom": -2.366, "structure_is_from": "the Materials Project"}, {"formula": "PbBrF", "space_group": "P4/nmm", "share_of_atoms": 0.3, "formation_energy_eV_per_atom": -1.86, "structure_is_from": "the Materials Project"}], "energy_above_that_mixture_meV_per_atom": 16, "lower_form_from_a_second_start": {"space_group": "C2/m", "cell": {"a": 17.235, "b": 4.128, "c": 8.54, "beta": 126.74}, "sites": [["Pb", "4i", 0.0157, 0, 0.304], ["Pb", "4i", 0.3115, 0, 0.7714], ["Br", "4i", 0.3567, 0, 0.2757], ["F", "4i", 0.0987, 0, 0.0251], ["F", "4i", 0.1835, 0, 0.4091], ["F", "4i", 0.4544, 0, 0.7896]]}}, "structure": {"cell": {"a": 16.726, "b": 4.313, "c": 7.861, "beta": 119.78}, "sites": [["Pb", "4i", 0.0211, 0, 0.2735], ["Pb", "4i", 0.2953, 0, 0.765], ["Br", "4i", 0.3571, 0, 0.2588], ["F", "4i", 0.0908, 0, 0.05], ["F", "4i", 0.1933, 0, 0.4206], ["F", "4i", 0.4387, 0, 0.7748]], "relaxed_in": "r²SCAN", "before_relaxation": {"source": "a calculated one from the Alexandria database", "space_group": "C2/m", "cell": {"a": 16.631, "b": 4.434, "c": 8.025, "beta": 117.56}, "sites": [["Pb", "4i", 0.0183, 0, 0.2594], ["Pb", "4i", 0.2886, 0, 0.755], ["Br", "4i", 0.3504, 0, 0.2389], ["F", "4i", 0.0916, 0, 0.0563], ["F", "4i", 0.1915, 0, 0.4244], ["F", "4i", 0.4354, 0, 0.7618]]}}, "notes_on_the_results": {"notes": ["Through its 4 Br and 5 F, Pb1 shares faces with 6 Pb, edges with 6 Pb, and corners with 6 Pb. Through its 3 Br and 6 F, Pb2 shares faces with 5 Pb, edges with 7 Pb, and corners with 6 Pb.", "Started from a learned potential's guess instead, DFT relaxes the crystal into another form, with space group C2/m and 20.29 Å³ per atom, which is 4 meV per atom lower.", "Neighbours in that form: Pb1 has 4 F (1 at 2.27, 2 at 2.38 and 1 at 2.46 Å) and 4 Br (2 at 3.32 and 2 at 3.54 Å) [PbF₄Br₄ square antiprism; 1 more F at 3.43 Å]. Pb2 has 6 F at 2.37 to 2.61 Å and 3 Br (2 at 3.38 and 1 at 3.89 Å) [1 more F at 3.50 Å]. Br has 7 Pb at 3.32 to 3.89 Å. F1 has 3 Pb (1 at 2.27 and 2 at 2.54 Å). F2 has 4 Pb (1 at 2.46, 1 at 2.50 and 2 at 2.61 Å). F3 has 3 Pb (1 at 2.37 and 2 at 2.38 Å). The shortest Pb–Pb distance is 3.70 Å.", "The other values and the later notes are of the crystal, and not of that form.", "The relaxed crystal is itself among the listed phases, one from Alexandria.", "No moments survive from a start with parallel spins.", "The band gap is indirect, from a point near k = (0.41, 0, −0.06) to Γ. At their nearest, the two edges' k-points lie 0.16 Å⁻¹ apart. The least direct gap lies at Γ. Here k is in the reciprocal axes of the conventional cell."]}, "run_times": {"relaxation_and_ground_state": ["The learned potential PET-MAD, first guess at the structure, which DFT may not use (12 atoms): 16 s on 4 vCPUs (AMD EPYC).", "r²SCAN single point, 3 runs (12 atoms): from 7 s (24 k-points) to 24 s (48 k-points, spin-polarised) on 4 vCPUs (Intel Xeon), summing to 53 s.", "r²SCAN relaxation, 4 runs (12 atoms): from 8 s to 27 s (both of those: 48 k-points, 7 steps) on 16 vCPUs (Intel Xeon), summing to 55 s.", "r²SCAN relaxation, 2 runs (12 atoms, 24 k-points, 6 steps): 11 to 23 s each on 4 vCPUs (Intel Xeon).", "r²SCAN single point with band energies (12 atoms, 48 k-points, bands at 93 k-points): 12 s on 16 vCPUs (Intel Xeon).", "r²SCAN single point with band energies (12 atoms, 48 k-points, bands at 16 k-points): 13 s on 4 vCPUs (Intel Xeon).", "r²SCAN+SOC single point with band energies, 2 runs (12 atoms, 24 k-points): 7 s (bands at 13 k-points) and 15 s (with a search for the band edges over many further k-points) on 16 vCPUs (Intel Xeon).", "Together these used 31 vCPU-minutes."]}}